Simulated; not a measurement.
{"formula": "Eu2O2(SO4)", "space_group": "C2/c", "property": "relaxed structure and ground state", "method": {"name": "vdW-DF2", "program": "VASP 6.6.1", "in_general": "The crystal is relaxed with density functional theory in VASP, a plane-wave PAW code, using vdW-DF2, a nonlocal van der Waals functional, with spin. DFT starts from a learned potential's guess (PET-MAD or PET-OMat) where that lies near the starting structure, and from the starting structure too where the guess goes far. A few collinear magnetic orders are tried wherever a moment survives, and the relaxation keeps the starting symmetry unless such an order lowers it. All this is at 0 K, for perfectly ordered crystals, without zero-point energy, spin–orbit coupling or a Hubbard U. VASP gives the energies, forces and stresses, and our own optimiser moves the atoms and the cell, with the stress corrected for the finite cutoff.", "caveats": ["The ground state's runs didn't search the filling of the open d or f shell, so a state of lower energy, perhaps with a gap, may have been missed."]}, "caution": "Some of these results are doubtful; see the notes after them.", "values": {"volume_Å3_per_atom": 13.46, "density_g_per_cm3": 5.92, "formation_energy_eV_per_atom": -2.508, "band_gap_eV": 0.0, "magnetic_order": "ferromagnetic", "net_spin_moment_μB_per_formula_unit": 12.0, "largest_atomic_spin_moment_μB": 6.08}, "structure": {"cell": {"a": 14.143, "b": 4.297, "c": 8.367, "beta": 107.63}, "sites": [["Eu", "8f", 0.1675, 0.0098, 0.083], ["S", "4e", 0, 0.4459, 0.25], ["O", "8f", 0.0006, 0.2379, 0.3966], ["O", "8f", 0.0919, 0.3586, 0.7959], ["O", "8f", 0.2459, 0.4817, 0.6229]], "relaxed_in": "vdW-DF2", "starting_structure": "a measured one from the Crystallography Open Database", "before_relaxation": {"space_group": "C2/c", "cell": {"a": 13.67, "b": 4.193, "c": 8.139, "beta": 107.46}, "sites": [["Eu", "8f", 0.1698, 0.0046, 0.0847], ["S", "4e", 0, 0.4598, 0.25], ["O", "8f", 0.0003, 0.2309, 0.3951], ["O", "8f", 0.0925, 0.3553, 0.7958], ["O", "8f", 0.2461, 0.4889, 0.6237]]}}, "measured": ["Measured at an unlisted temperature: a = 13.670 Å, b = 4.193 Å, c = 8.139 Å and β = 107.46° (Zeitschrift für anorganische und allgemeine Chemie 628, 2171, 2002; COD 1531329). The relaxed volume is 8.9% larger. In the measured cell, the relaxed fractional coordinates put every atom within 0.06 Å of its measured place."], "notes_on_the_results": {"notes": ["Relaxed Eu₂O₂(SO₄): space group C2/c, 18 atoms in the primitive cell, 13.46 Å³ per atom, 5.92 g/cm³", "Neighbours: Eu has 8 O at 2.36 to 2.82 Å [1 more O at 3.29 Å]. S has 4 O (2 at 1.50 and 2 at 1.52 Å). O1 has 1 S at 1.52 Å and 2 Eu at 2.63 Å. O2 has 1 S at 1.50 Å and 2 Eu at 2.76 and 2.82 Å. O3 has 4 Eu at 2.36 to 2.43 Å. The shortest Eu–Eu distance is 3.69 Å.", "Formation energy: −2.508 eV per atom, from bcc Eu (space group Im-3m, antiferromagnetic in vdW-DF2), orthorhombic S₈ (space group Fddd) and O₂ molecules.", "A moment of about 6 μB marks Eu as trivalent, or nearly so. The real trivalent ion has no moment in its ground state, since its orbital moment, which is left out here, cancels its spin. Functionals also tend to put its one empty majority-spin 4f level too low, which can make a gap far too narrow.", "Magnetism: undecided, since the lowest states are too close to rank with confidence. One has opposed spins and no net moment, and the results here are for another, which is ferromagnetic, with a net moment of 12.00 μB per formula unit (μ₀M = 1.154 T). The moments within atomic spheres, whose radii are about 0.4 of each atom's shortest bond and so grow with it, are Eu 6.08, O3 −0.25 μB.", "This is the lowest state found from 11 collinear starts. On the structure relaxed from parallel spins, rougher runs with fewer k-points give the states these energies in meV per Eu, by the share of Eu–Eu pairs that are opposed: parallel, 0; none at 3.69 Å, none at 3.73 Å and all at 4.52 Å, +2.0; all at 3.69 Å, none at 3.73 Å and all at 4.52 Å, +51; all at 3.69 Å, none at 3.73 Å and none at 4.52 Å, +52. With the full k-points, and relaxed only where that promised a gain, the best other state lies 0.6 meV per Eu higher. The list leaves out further states, from +53 up.", "Band gap (vdW-DF2): none, as the valence and conduction bands overlap, by at least 0.05 eV. The density of states at the Fermi level, averaged over about 0.1 eV, is 0.86 per eV per atom. Its spin polarisation is 100%, in favour of the majority spin. It is a half-metal: the minority spin has a gap of 4.55 eV, with the Fermi level 0.89 eV above the gap's lower edge. But vdW-DF2 puts europium's filled 4f states too high, which often closes a gap, and makes what is said of the two spins unreliable. The electrons here nearly fill whole bands, so the real crystal may well be a semiconductor."], "on_the_method": {"caveats": ["A moment of about 6 μB marks Eu as trivalent, or nearly so. The real trivalent ion has no moment in its ground state, since its orbital moment, which is left out here, cancels its spin. Functionals also tend to put its one empty majority-spin 4f level too low, which can make a gap far too narrow.", "The density of states at the Fermi level, averaged over about 0.1 eV, is 0.86 per eV per atom. Its spin polarisation is 100%, in favour of the majority spin. It is a half-metal: the minority spin has a gap of 4.55 eV, with the Fermi level 0.89 eV above the gap's lower edge. But vdW-DF2 puts europium's filled 4f states too high, which often closes a gap, and makes what is said of the two spins unreliable."]}}, "run_times": {"this_calculation": ["VASP, vdW-DF2 single point, 15 runs (spin-polarised): from 1.7 min (18 atoms, 24 k-points, light settings) to 46 min (18 atoms, 72 k-points, light settings) on 32 vCPUs, summing to 3.5 h.", "The learned potential PET-OMat, finite-difference Hessian to precondition DFT's relaxation (18 atoms): 11 s on 4 vCPUs (AMD EPYC).", "VASP, vdW-DF2 relaxation (18 atoms, 108 k-points, spin-polarised, 5 steps): 20 min on 32 vCPUs (AMD EPYC).", "VASP, vdW-DF2 single point with band energies (18 atoms, 200 k-points, bands at 228 k-points, spin-polarised): 22 min on 32 vCPUs (Intel Xeon).", "Together these used 133 vCPU-hours."]}}